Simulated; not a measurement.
{"formula": "EuMgGe", "space_group": "Pnma", "property": "Mössbauer parameters", "of": {"nucleus": "151Eu"}, "method": {"name": "r²SCAN", "program": "dft", "known_error": "In our tests its isomer shifts missed 26 measured ones by 1.3 mm/s on average, of a range of 14."}, "notes": ["The parameters are for atoms at rest. Velocities are for the γ ray of 21.54 keV. The coupling is eQVzz, for the ground level's tabulated quadrupole moment Q of +903 mb (Stone, IAEA, INDC(NDS)-0833, 2021).", "The isomer shift is against EuF₃, from the density at the nucleus by a straight line that is fitted to the measured shifts of 26 sites. It spreads the shifts of Eu(II) about half as widely again as they are measured. For Eu(III) it has held only in oxides and a fluoride. Beside Cl and Br, r²SCAN left that ion partly divalent, and its shift 4 mm/s too low. We haven't compared this nucleus's calculated couplings with measured ones.", "Spin–orbit coupling is left out, which can move the gradients at and beside Eu. In our tests it moved some heavy elements' by next to nothing, and Bi's in Bi₂Se₃ by over half.", "The gradients are those of the magnetic state, whose order, uneven filling of the orbitals or slight distortion can give a site a gradient or an asymmetry that the structure's symmetry forbids.", "In a metal, Eu that is really trivalent or of intermediate valence can come out too nearly divalent, with a shift that is several mm/s too low.", "The remaining notes are on the crystal's structure and ground state.", "r²SCAN puts Eu's filled 4f levels too high, which narrows the gap of a compound of divalent Eu or closes it, and its volume can be 5% too small.", "r²SCAN can choose the wrong magnetic order in a metal."], "structure": {"cell": {"a": 7.615, "b": 4.504, "c": 8.496}, "sites": [["Eu", "4c", 0.018, 0.25, 0.1819], ["Mg", "4c", 0.1441, 0.25, 0.5631], ["Ge", "4c", 0.2748, 0.25, 0.8877]], "relaxed_in": "r²SCAN", "starting_structure": "a calculated one from the Materials Project"}, "values": {"sites": {"Eu": {"isomer_shift_mm_per_s": -8.5, "quadrupole_coupling_mm_per_s": 8.56, "Vzz_1e21_V_per_m2": 6.81, "asymmetry": 0.25, "Vzz_axis": "at 17° to its shortest bond (to Ge)"}}}, "ground_state": {"method": "r²SCAN", "program": "dft", "energy_above_hull_meV_per_atom": 0, "magnetic_order": "ferromagnetic"}, "notes_on_the_results": {"notes": ["No hyperfine field is given, since in our tests at Eu and Gd its contact part was 3 to 8 times the whole measured field."]}, "run_times": {"this_property": ["r²SCAN single point with electric field gradients, 2 runs (12 atoms, spin-polarised): 51 s (320 k-points) and 2.1 min (660 k-points) on 16 vCPUs (AMD EPYC)."]}}